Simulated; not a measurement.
{"formula": "TaPd", "space_group": "P4/nmm", "property": "lattice thermal conductivity", "of": {"temperature_K": 600}, "method": {"name": "the phonons' Boltzmann equation with three-phonon, four-phonon and isotope scattering but none by electrons, and wave-like tunnelling between branches, on forces from r²SCAN", "program": "The DFT code, phono3py 4.13 and FourPhonon 1.3, with our own scripts for the force constants", "known_error": "In our test on six metals, against the lattice's part in published calculations that have the electrons' scattering, three came within 15% and three were about 2 to 4 times too high, and four carbides and nitrides that we checked for their high values were 4 to 9 times too high."}, "notes": ["The conductivity is a mean over directions, for the perfect lattice as it is at 0 K, whether or not that survives to this temperature.", "The force constants were fitted to the forces in 96 randomly displaced supercells, without the long-range forces of Born charges, which need a gap.", "In r²SCAN the crystal has no gap, or one of under 0.1 eV. Heat that electrons carry, which is most of a good metal's, is left out, and so is their scattering of phonons. In our test, InAs, InSb and black phosphorus, whose calculated gaps are under 0.1 eV, came within 13% of their measured conductivities. Cu, TiC and θ-TaN came within 15% of the lattice's part in published calculations that have that scattering, but W was 4 times as high. Al was about 2 to 3.5 times as high as published even without it.", "The strongest bonds set the cubic forces' share, which says little of a loosely held atom.", "The carriers' medians are weighted by the heat that each mode carries, and that of the free path needn't be the product of the other two. These medians follow whichever modes still carry the heat, so more scattering can raise them.", "Branches are counted from the lowest at each wavevector.", "The phonons' mesh has 3,971 wavevectors, and a listed mode's share of the heat is that of all its equivalent wavevectors together. The modes nearest Γ also stand for the longer waves that the mesh misses, so their shares, and those of the lowest frequencies, depend on the mesh. The four-phonon rates are sampled at random, so the lifetime and share of a mode that is scattered mostly that way can be far off.", "Tunnelling between branches is in the conductivity, and is left out of the shares of the heat and of the medians. Tunnelling isn't calculated again for any figure in grains, with one isotope or without four-phonon scattering.", "The grains' walls are taken to scatter every phonon.", "The heat capacity and the diffusivity too are the vibrations' alone.", "The supercells' electrons are smeared by 0.2 eV, which weakens any anomaly that comes from the Fermi surface.", "Wavevectors q are in the reciprocal axes of the conventional cell.", "The values leave out spin–orbit coupling."], "values": {"conductivity_W_per_m_K": 7.7, "conductivity_by_axis_W_per_m_K": {"a": 8.4, "b": 8.4, "c": 6.1}, "isotopically_pure_conductivity_W_per_m_K": 7.7, "conductivity_in_100_nm_grains_W_per_m_K": 6.4, "lattice_thermal_diffusivity_mm2_per_s": 3.1, "isochoric_heat_capacity_MJ_per_m3_K": 2.5, "heat_carriers": {"median_free_path_nm": 9.3, "median_speed_km_per_s": 2.0, "median_lifetime_ps": 4.9, "percent_of_heat_capacity_that_carries_half_the_heat": 8.5}, "frequency_below_which_heat_is_carried_cm-1": {"50%": 98, "90%": 154}, "percent_of_heat_by_frequency_cm-1": {"0 to 20": 3, "20 to 40": 14, "40 to 60": 11, "60 to 80": 12, "80 to 100": 11, "100 to 120": 15, "120 to 140": 17, "140 to 160": 11, "160 to 180": 5, "over 180": 1}, "percent_of_heat_by_branch": {"1": 19, "2": 13, "3": 21, "4": 9, "5": 11, "6": 10, "7 to 12": 18}, "modes_that_carry_the_most_heat": [{"branch": 3, "at": "q = (1/19, 0, 0)", "equivalent_wavevectors": 4, "frequency_cm-1": 23, "speed_km_per_s": 4.2, "lifetime_ps": 120, "percent_of_heat": 3.5}, {"branch": 3, "at": "q = (1/19, 0, 1/11)", "equivalent_wavevectors": 8, "frequency_cm-1": 35, "speed_km_per_s": 4.7, "lifetime_ps": 19, "percent_of_heat": 1.2}, {"branch": 3, "at": "q = (0, 0, 1/11)", "equivalent_wavevectors": 2, "frequency_cm-1": 22, "speed_km_per_s": 4.3, "lifetime_ps": 51, "percent_of_heat": 0.7}, {"branch": 3, "at": "q = (2/19, 0, 0)", "equivalent_wavevectors": 4, "frequency_cm-1": 45, "speed_km_per_s": 4.2, "lifetime_ps": 37, "percent_of_heat": 0.7}, {"branch": 3, "at": "q = (1/19, 1/19, 1/11)", "equivalent_wavevectors": 8, "frequency_cm-1": 45, "speed_km_per_s": 4.9, "lifetime_ps": 12, "percent_of_heat": 0.7}, {"branch": 1, "at": "q = (2/19, 1/19, 0)", "equivalent_wavevectors": 8, "frequency_cm-1": 21, "speed_km_per_s": 3.6, "lifetime_ps": 24, "percent_of_heat": 0.7}, {"branch": 3, "at": "q = (1/19, 1/19, 0)", "equivalent_wavevectors": 4, "frequency_cm-1": 38, "speed_km_per_s": 4.9, "lifetime_ps": 20, "percent_of_heat": 0.7}, {"branch": 2, "at": "q = (1/19, 0, 0)", "equivalent_wavevectors": 4, "frequency_cm-1": 15, "speed_km_per_s": 2.8, "lifetime_ps": 49, "percent_of_heat": 0.7}], "heat_capacity_weighted_anharmonic_linewidth_percent_of_frequency": 1.4, "cubic_forces_at_classical_thermal_displacements_percent_of_harmonic": 17, "four_phonon_percent_of_heat_carrying_phonons_scattering": 16, "tunnelling_percent_of_conductivity": 2}, "structure": {"origin_choice": 2, "cell": {"a": 3.287, "c": 6.068}, "sites": [["Ta", "2c", 0.25, 0.25, 0.1446], ["Pd", "2c", 0.25, 0.25, 0.6307]], "relaxed_in": "r²SCAN", "starting_structure": "a calculated one from the Materials Project"}, "ground_state": {"method": "r²SCAN", "program": "dft", "energy_above_hull_meV_per_atom": 0, "magnetic_order": "none"}, "notes_on_the_results": {"notes": ["The conductivity would be 23% higher without four-phonon scattering, and 5% lower in the relaxation-time approximation.", "Our own correction for the longest sound waves, which phono3py's mesh samples poorly, gives 4% of the conductivity.", "A separate calculation of its harmonic spectrum, by frozen waves, found no imaginary mode at its own wavevectors."]}, "run_times": {"this_property": ["Drawing of randomly displaced supercells: 1 s on 4 vCPUs (AMD EPYC).", "r²SCAN single point, 88 runs: from 9 s (20 atoms, 48 k-points) to 75 s (32 atoms, 100 k-points) on 16 vCPUs, summing to 43 min.", "r²SCAN single point, 12 runs (16 atoms): from 27 s (4×4×4 k-mesh) to 52 s (72 k-points) on 4 vCPUs (AMD EPYC), summing to 8.2 min.", "phono3py and FourPhonon, phonon Boltzmann transport with three-phonon scattering and randomly sampled four-phonon processes, after a fit of force constants to given forces (4 atoms, 3,971 three-phonon q-points): 2.7 min on 16 vCPUs (Intel Xeon).", "Together these used 13 vCPU-hours."]}}